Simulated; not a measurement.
{"film": "amorphous In–Ga–Zn oxide (In:Ga:Zn = 5:1:6)", "defect": "an oxygen vacancy", "method": "Plane-wave PAW DFT in VASP 6.6.1, with the potentials In_d, Ga_d_GW, Zn, O and H, at 450 eV, in a periodic amorphous cell of about 72 metal atoms, made self-consistent at the one k-point (¼, ¼, ¼). Each run begins with a rough one in PBEsol, which in a charged cell gives a BRMIX warning, as it starts from neutral atoms. Every run is a single point at a structure that r²SCAN relaxed in our DFT code, in a cell that a learned potential had quenched. A defect's structure is a minimum from a search about one site. It needn't be the lowest there, nor its charge the stable one. The cell has one defect for about 100 O, and a uniform background cancels any charge. Its O are matched to the perfect film's by the least movement, which also names any vacant site, and a distance from the defect is from the nearest of that site and its H. The O K edge is the absorption of X-rays by one O's 1s electron, in the dipole approximation, as the mean of three polarisations. The cell is made self-consistent, without spin, with a whole 1s electron or half of one taken from that O and from the cell, in the meta-GGA r²SCAN or LAK. With that density held, the empty levels are found at four special k-points. A line's energy is its level, plus the cost in total energy of the whole hole in the same functional, plus one constant for each method, which puts crystalline ZnO's highest peak at 537.6 eV, the median of seven published spectra, which span 1.1 eV. Lines are Gaussians, 1 eV wide at half height, and there are no vibrations or excitations of a second electron. Everything is for 528 to 548 eV. The edge is where the cross-section first reaches 0.25 Mb, the mean energy is weighted by it, and a peak is a maximum that stands out by 3% of the highest. An initial-state shift is the depth of r²SCAN's 1s level with no hole, less the mean in the perfect cell. For that, the levels of the half of the atoms that lie furthest from the defect are aligned with the perfect cell's. The O is the hydroxyl's, or at a vacancy the one within 4 Å whose level the vacancy changes most, up or down. It's compared with the O at the same site of the perfect film. A film's spectrum would be the mean over all its O. The initial-state shifts aren't corrected for the charged defect's periodic images or background. In, Ga and Zn count as bonded to O within 2.65, 2.35 and 2.5 Å, and to H within 2.45, 2.2 and 2.25, and H to O within 1.3.", "film's_making": "The film is modelled by 7 cubic, periodic and stoichiometric cells of 162 atoms, with no surface and no hydrogen of their own. A learned potential cooled each from a melt, at 10 K/ps from 1,900 to 700 K, at no pressure. 1 more of this film's cells was dropped for beginning to crystallise. r²SCAN relaxed the cells to zero pressure, though a cube keeps a shear stress of about 1 GPa, and aged them: it put a vacancy (neutral, and +2) or a proton at each O, or a hydride beside each metal atom, relaxed, undid that and relaxed again, and kept any form that was over 0.04 eV lower with no O–O or metal–metal bond. A wider search can still find lower ones. A sputtered or ALD film isn't made so, and its structure may differ.", "known_errors": "At three sites in r²SCAN with a whole hole, a 3×3×3 mesh in place of the four k-points changed the cross-section by 1% on average, and moved the edge and peaks by at most 0.1 eV, though a faint peak can come or go. No larger cell was tried, and no second code has repeated a spectrum.", "lab_check": "Six measured peaks of crystalline β-Ga₂O₃, In₂O₃ and Mg(OH)₂ were compared with our nearest ones. On the scale that we had fixed beforehand, from the highest peaks of ZnO and MgO, r²SCAN's with a whole hole were 1.0 eV off on average, or 30% of the peaks' spacing, which misses our bar of 15%. That matched different peaks of MgO, so after seeing the spectra we set the scale here on ZnO alone. On it the miss is 0.5 eV (15%) with a whole hole in either functional, which is no fresh test. Half a hole does as well on the oxides, but gives no separate first peak in the hydroxide. The heights weren't checked, and we found no measured spectrum of a film like these or of a defect.", "series": "O K edges: oxygen vacancies in amorphous In–Ga–Zn oxide (In:Ga:Zn = 5:1:6)", "cell": {"name": "cell 4, site 81", "atoms_with_no_defect": "In30 Ga6 Zn36 O90", "side_Å": 12.75, "film's_density_g/cm³": 6.14}, "charge": "+2", "metals_about_the_vacant_site_in_the_perfect_film": "In2Zn2", "atoms_within_4_Å_of_the_defect_or_described_below,_by_their_numbers_in_this_cell,_xyz_in_Å": "the vacant site: 0.00 0.00 0.00; O 146: -1.04 0.80 -1.21; In 1: 1.19 -1.72 1.31; O 120: 1.58 0.20 1.98; Zn 43: -1.23 2.24 0.09; Zn 64: 1.80 1.80 0.58; Zn 62: -1.97 -0.31 1.69; In 20: 0.56 0.58 -2.55; O 104: 1.88 1.81 -1.39; O 92: -0.64 -2.70 1.35; O 109: 1.09 -1.53 -2.56; O 147: 2.59 -1.91 -0.21; O 74: 0.40 3.13 0.78; O 103: -2.51 1.59 1.44; O 145: -1.02 -0.64 3.26; Zn 71: 0.43 0.66 3.53; O 96: -3.37 -1.13 0.72; In 12: -2.70 0.39 -2.44; Zn 48: 3.61 -0.31 -0.82; O 100: -1.09 -0.46 -3.68; O 82: 3.67 1.09 0.72", "about_this_form": ["A wider search in r²SCAN has since found a lower form at this site and charge."], "O": "atom 120", "is": "the most changed O within 4 Å", "neighbours_(and_how_many_O_each_metal_has)": "Zn at 1.98 Å (4 O), In at 2.07 Å (4 O), Zn at 2.09 Å (4 O), Zn at 2.13 Å (4 O)", "from_the_defect_Å": 2.54, "in_the_perfect_film": "Zn at 1.95 Å (4 O), Zn at 1.95 Å (4 O), In at 2.12 Å (5 O), Zn at 2.14 Å (5 O)", "moved_from_there_Å": 0.25, "initial-state_shift_in_r²SCAN_eV": 0.79, "of_which_the_change_from_the_perfect_film_eV": 0.66, "absorption_in_the_perfect_film": {"cross-section_in_Mb_at_every_0.5_eV_from_528_eV": {"r²SCAN, whole hole": "0.00 0.00 0.00 0.00 0.00 0.02 0.08 0.19 0.38 0.59 0.79 0.88 0.94 1.00 0.91 0.78 0.69 0.64 0.64 0.60 0.58 0.60 0.57 0.51 0.47 0.40 0.36 0.35 0.40 0.50 0.58 0.60 0.58 0.55 0.51 0.47 0.44 0.42 0.43 0.42 0.39", "r²SCAN, half a hole": "0.00 0.00 0.00 0.00 0.02 0.06 0.13 0.26 0.40 0.58 0.74 0.85 1.01 1.06 1.05 0.98 0.83 0.75 0.75 0.74 0.74 0.73 0.69 0.65 0.56 0.47 0.41 0.42 0.49 0.59 0.65 0.68 0.67 0.64 0.60 0.56 0.53 0.52 0.50 0.46 0.45", "LAK, whole hole": "0.00 0.00 0.00 0.00 0.01 0.04 0.10 0.23 0.43 0.63 0.80 0.89 0.94 0.96 0.84 0.72 0.63 0.60 0.60 0.56 0.55 0.60 0.56 0.49 0.44 0.37 0.35 0.35 0.39 0.47 0.55 0.57 0.56 0.53 0.49 0.46 0.43 0.42 0.42 0.41 0.39"}, "peaks_in_eV_(and_Mb)": {"r²SCAN, whole hole": "534.5 (1.00), 543.4 (0.60)", "r²SCAN, half a hole": "534.4 (1.06), 543.6 (0.68)", "LAK, whole hole": "534.3 (0.97), 538.6 (0.60), 543.5 (0.57)"}, "edge_eV": {"r²SCAN, whole hole": 531.67, "r²SCAN, half a hole": 531.47, "LAK, whole hole": 531.55}, "mean_energy_eV": {"r²SCAN, whole hole": 538.86, "r²SCAN, half a hole": 538.98, "LAK, whole hole": 538.79}}, "absorption_with_the_defect": {"cross-section_in_Mb_at_every_0.5_eV_from_528_eV": {"r²SCAN, whole hole": "0.00 0.00 0.00 0.00 0.02 0.12 0.26 0.30 0.42 0.67 0.93 0.98 0.87 0.86 0.88 0.71 0.58 0.55 0.61 0.67 0.56 0.49 0.52 0.52 0.52 0.49 0.42 0.38 0.37 0.40 0.43 0.44 0.49 0.55 0.55 0.49 0.47 0.46 0.44 0.42 0.39", "r²SCAN, half a hole": "0.00 0.00 0.00 0.00 0.04 0.14 0.27 0.40 0.53 0.71 0.91 0.97 0.97 1.07 1.03 0.89 0.74 0.65 0.73 0.77 0.69 0.66 0.63 0.65 0.65 0.57 0.48 0.45 0.46 0.49 0.48 0.52 0.60 0.62 0.60 0.58 0.56 0.53 0.50 0.47 0.44", "LAK, whole hole": "0.00 0.00 0.00 0.00 0.05 0.19 0.27 0.29 0.48 0.78 0.95 0.90 0.80 0.86 0.84 0.65 0.54 0.52 0.58 0.63 0.53 0.47 0.51 0.52 0.50 0.46 0.40 0.37 0.36 0.38 0.41 0.42 0.48 0.54 0.55 0.49 0.47 0.46 0.44 0.41 0.38"}, "peaks_in_eV_(and_Mb)": {"r²SCAN, whole hole": "533.3 (0.99), 534.8 (0.90), 537.4 (0.67), 539.2 (0.53), 544.7 (0.56)", "r²SCAN, half a hole": "534.6 (1.08), 537.3 (0.77), 544.4 (0.63)", "LAK, whole hole": "533.1 (0.96), 534.7 (0.88), 537.4 (0.63), 539.3 (0.52), 544.8 (0.56)"}, "edge_eV": {"r²SCAN, whole hole": 530.93, "r²SCAN, half a hole": 530.91, "LAK, whole hole": 530.74}, "mean_energy_eV": {"r²SCAN, whole hole": 538.64, "r²SCAN, half a hole": 538.68, "LAK, whole hole": 538.56}}, "change_from_the_perfect_film_eV": {"edge": {"r²SCAN, whole hole": -0.74, "r²SCAN, half a hole": -0.56, "LAK, whole hole": -0.82}, "mean energy": {"r²SCAN, whole hole": -0.23, "r²SCAN, half a hole": -0.3, "LAK, whole hole": -0.23}}, "run_times": ["r²SCAN ground state, with core levels and field gradients, in VASP, 2 runs (161 to 162 atoms): 558 to 647 s each on 16 vCPUs (AMD EPYC).", "r²SCAN single point with a core hole, and its absorption at that density, in VASP, 2 runs (161 to 162 atoms): 1,737 to 1,916 s each on 16 vCPUs (AMD EPYC, Intel Xeon).", "r²SCAN single point with half a core hole, and its absorption at that density, in VASP, 2 runs (161 to 162 atoms): 1,456 to 2,091 s each on 16 vCPUs (AMD EPYC, Intel Xeon).", "LAK single point with a core hole, and its absorption at that density, in VASP, 2 runs (161 to 162 atoms): 1,585 to 2,160 s each on 16 vCPUs (Intel Xeon).", "LAK ground state, with core levels and field gradients, in VASP, 2 runs (161 to 162 atoms): 572 to 802 s each on 16 vCPUs (AMD EPYC, Intel Xeon)."]}